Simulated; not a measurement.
{"formula": "Y3In2Ga3O12", "space_group": "Ia-3d", "property": "orbital make-up of the electronic states", "method": {"name": "r²SCAN, with Löwdin's projections of the states", "program": "our DFT code", "known_error": "In our tests on 61 crystals, our DFT code and VASP agreed within 0.05 eV on a centre and 1 point on a share nine times in ten, but another choice of orbitals often changes a share by 10 to 60% of itself, and typically moves a centre by 0.1 eV, or by 0.3 for an early metal's d and 0.7 for a metal's p."}, "notes": ["Our DFT code projects the states on free atoms' orbitals, made orthogonal by Löwdin's method, and our own script averages over energy, so counts and shares are approximate.", "A shell's centre is the mean energy of the middle 80% of its filled states, over all its element's atoms, and its marks are the means around their 10% and 90% points. Its count includes its share of the bonds, so a formally empty shell has one too.", "What a shell has below the lowest energy that is counted, as in the 2s bands of N, O and F, is left out, so its count can be short.", "Energies are from the valence-band top, and states are counted down to −12 eV, or −17 for In 5s and Ga 4s. A shell may have gaps between its marks, so its centre is a mean and needn't be a level. Weight in a distant band can pull a mark far out, and the centre too.", "The shares of the highest filled and the lowest empty state are means over any states that are degenerate with them. Those within 0.3 eV can differ, since a flatter band nearby can outweigh that state.", "The d shell of Y is wide enough to take in part of the neighbours' states, so its weight in the filled states can be too high.", "These states are calculated without spin–orbit coupling, which would split In 5p.", "The remaining notes are on the crystal's structure and ground state.", "The gap in r²SCAN is typically 20 to 30% too narrow, by our tests."], "caution": "Some of these results are doubtful; see the notes after them.", "values": {"filled_shells": {"Y 4d": {"electrons_per_atom": 1.1, "centre_eV": -2.53, "lower_mark_eV": -4.9, "upper_mark_eV": -0.9}, "In 5s": {"electrons_per_atom": 0.5, "centre_eV": -4.65, "lower_mark_eV": -5.9, "upper_mark_eV": -2.5}, "In 5p": {"electrons_per_atom": 0.7, "centre_eV": -2.89, "lower_mark_eV": -4.6, "upper_mark_eV": -1.2}, "Ga 4s": {"electrons_per_atom": 0.5, "centre_eV": -5.13, "lower_mark_eV": -6.1, "upper_mark_eV": -3.4}, "Ga 4p": {"electrons_per_atom": 0.8, "centre_eV": -3.03, "lower_mark_eV": -4.8, "upper_mark_eV": -1.5}, "O 2p": {"electrons_per_atom": 5.0, "centre_eV": -1.92, "lower_mark_eV": -4.4, "upper_mark_eV": -0.5}}, "shares_within_0.3_eV_of_the_valence_band_top_percent": {"O 2p": 94, "Y 4d": 1, "the rest": 4}, "shares_within_0.3_eV_of_the_conduction_band_bottom_percent": {"Ga 4s": 24, "In 5s": 13, "O 2p": 8, "Y 4d": 5, "Ga 4p": 1, "In 5p": 1, "the rest": 48}, "shares_of_the_highest_filled_state_percent": {"O 2p": 95, "Ga 4p": 1, "the rest": 4}, "shares_of_the_lowest_empty_state_percent": {"Ga 4s": 24, "In 5s": 14, "O 2p": 5, "Y 4d": 5, "the rest": 52}}, "structure": {"cell": {"a": 12.585}, "sites": [["Y", "24c", 0.125, 0, 0.25], ["In", "16a", 0, 0, 0], ["Ga", "24d", 0.375, 0, 0.25], ["O", "96h", 0.0281, 0.0605, 0.6573]], "relaxed_in": "r²SCAN", "starting_structure": "a calculated one from the Materials Project"}, "ground_state": {"method": "r²SCAN", "program": "our DFT code", "energy_above_hull_meV_per_atom": 0, "magnetic_order": "none"}, "notes_on_the_results": {"notes": ["The rest of the states lies in shells that aren't named, such as most elements' outer s, or in no orbital, as between the atoms. At the conduction-band bottom it is so large that the named shells are a poor description. Most metals' empty p shells aren't projected on, so their neighbours' counts and shares take in part of that weight."]}, "run_times": {"this_property": ["Our DFT code, r²SCAN single point with density of states (80 atoms, 3×3×3 k-mesh, 7×7×7 k-mesh for the density of states): 4.0 min on 16 vCPUs (Intel Xeon)."]}}